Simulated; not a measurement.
{"formula": "CsSbClF3", "space_group": "I-42m", "property": "surface energy and band edges", "of": {"face": "(1 0 1)", "termination": "half a plane of Cl, with F at 0.27 Å beneath it as cut"}, "method": {"name": "r²SCAN on a slab", "program": "dft"}, "notes": ["The cut leaves half of one plane on each side, and a face that ends in a whole plane can have very different values.", "The cut breaks 7.9 Cs–Cl (3.58 to 3.69 Å), 7.9 Cs–F (3.10 to 3.60 Å) and 2.6 Sb–Cl (2.91 Å) bonds per nm², for the two new faces together.", "The slab is bare and stoichiometric. A learned potential (PET-OMat) chose its cut and starting positions, from which r²SCAN relaxed it, with its middle held.", "The values leave out spin–orbit coupling.", "The remaining notes are on the crystal's structure and ground state.", "The gap of a halide in r²SCAN is typically 25 to 35% too narrow, by our tests.", "With spin–orbit coupling a gap in r²SCAN is usually too narrow, so it needn't be nearer the real one than the gap without."], "caution": "Some of these results are doubtful; see the notes after them.", "values": {"surface_energy_J_per_m2": null, "ionisation_energy_eV": null, "electron_affinity_eV": null}, "structure": {"cell": {"a": 9.898, "c": 11.705}, "sites": [["Cs", "4d", 0, 0.5, 0.25], ["Cs", "4e", 0, 0, 0.1964], ["Sb", "8i", 0.2105, 0.2105, 0.459], ["Cl", "8f", 0.2912, 0, 0], ["F", "8i", 0.2209, 0.2209, 0.8148], ["F", "16j", 0.0316, 0.2243, 0.3829]], "relaxed_in": "r²SCAN", "starting_structure": "a measured one from the Crystallography Open Database", "slab": {"atoms": 144, "thickness_A": 22.7, "surface_cell": {"a": 9.9, "b": 15.33, "gamma": 90.0}}}, "ground_state": {"method": "r²SCAN", "program": "dft", "energy_above_hull_meV_per_atom": 0, "magnetic_order": "none"}, "notes_on_the_results": {"notes": ["More than 3.5 Å below the face, neighbouring atoms move 0.9 Å against each other as the slab relaxes, so it may no longer be a piece of this crystal. So its figures are unreliable, and none is given as a value."], "on_the_method": {"known_error": "None applies, since it gives no value."}}, "run_times": {"this_property": ["The learned potential PET-OMat, first guess at the structure, which DFT may not use (24 atoms): 10 s on 4 vCPUs (AMD EPYC).", "The learned potential PET-OMat, screening and relaxations of candidate slabs, 3 runs (at most 128 atoms): from 2.1 min (1 face) to 10 min (13 faces) on 16 vCPUs, summing to 15 min.", "r²SCAN relaxation in a fixed cell, 12 runs (4 k-points, cell with vacuum): from 41 s (48 atoms, 9 steps) to 4.3 min (144 atoms, 11 steps) on 16 vCPUs (AMD EPYC), summing to 22 min.", "r²SCAN single point, 20 runs: from 15 s (48 atoms, 4 k-points, cell with vacuum) to 2.2 min (120 atoms, 6 k-points, cell with vacuum) on 16 vCPUs, summing to 20 min.", "r²SCAN single point, 3 runs (24 atoms): from 18 s (36 k-points) to 19 s (30 k-points) on 4 vCPUs (AMD EPYC), summing to 55 s.", "r²SCAN single point with band energies, 6 runs (cell with vacuum): from 75 s (72 atoms, 9 k-points, bands at 10 k-points) to 5.6 min (144 atoms, 6 k-points, bands at 12 k-points) on 16 vCPUs (AMD EPYC), summing to 21 min.", "r²SCAN single point with band energies, 2 runs (24 atoms, bands at 1 k-point): 5 s (2×2×2 k-mesh) and 7 s (16 k-points) on 4 vCPUs (AMD EPYC).", "HSE06 single point with band energies (24 atoms, 2×2×2 k-mesh, bands at 1 k-point): 18 s on 16 vCPUs (AMD EPYC).", "HSE06 single point, 5 runs (cell with vacuum): from 88 s (72 atoms, 2 k-points) to 5.1 min (72 atoms, 4 k-points) on 16 vCPUs, summing to 14 min.", "Together these used 25 vCPU-hours.", "These runs were for 6 cuts of its faces together."]}}